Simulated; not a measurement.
{"fragment": "RuH2(PF3)3", "formula": "RuP3H2F9", "covered_by": "CO*, 9 in the cell, or 5.7 a nm²", "face": "Ru(0001)", "about": "Part of a network of reactions for the thermal atomic layer deposition of Ru on itself. The slab was cut from the crystal at rev-vdW-DF2's lattice (a = 2.711, c = 4.276 Å), and is 6.4 Å thick, with its lowest 50% of atoms held. In rev-vdW-DF2's tests of this slab with Cl, CO and an adatom, a finer k-mesh than the energies' moved an energy of adsorption by up to 0.01 eV (0.5%), a wider cell (where the site was the same) by 0.01 eV (0.6%), and more held layers by 0.07 eV (3.3%), where the percentages are of those energies' mean size.", "method": "Plane-wave PAW DFT in our DFT code. rev-vdW-DF2 made the structures and vibrations, from starts that learned potentials proposed, and r²SCAN+rVV10, optB88-vdW and RPBE are single points on those structures. optB88-vdW is close kin to rev-vdW-DF2, so their agreement shows little. RPBE has no dispersion, so it binds large fragments too weakly, to the slab and to each other. A star marks what is adsorbed. Energies are electronic, with no zero-point energy unless they say so. PET-MAD ran with D3 dispersion. The slab is Ru100, with its lowest 50 atoms held, in a cell of 1.59 nm² by 25 Å, with a dipole correction. Its k-mesh is 2×2 shifted for structures and 3×3 shifted for energies, which are extrapolated from a Gaussian smearing of 0.2 eV. Each energy had a search for lower electronic states. rev-vdW-DF2's also tested for a magnet, and the other methods have spin only where it found one. In a bond or a structure the slab's atoms are marked (s) and the layer's (l), and z is from the slab's highest atom under the layer alone. Atoms count as bonded within 1.22 times the sum of their covalent radii plus 0.1 Å, and hollows of different stacking aren't told apart. Wavenumbers are with the slab held still, so by the reduced mass the stretch of a bond to one of its atoms is too low, by up to about half where that atom is much the lighter. The layer is held still too, so the stretch of a heavy atom's bond to one of its light atoms can be several times too low. The layer's copies are spectators, and whatever the equation names is added to them. Every structure has that same count, which stay whole on the slab but are arranged anew, and its energy is taken against the layer alone, as its own search arranged it, which needn't be the lowest way. What is added can squeeze the spectators into the rest of a small cell, which can cost more than on a wide face at this coverage. Only a metal atom that is added, bare or in a complex, may bond to spectators, and not if one of its ligands is their like. Any other bond to one counts as another species, and so as another step. Whether such a layer would form, or last at a process's temperature, isn't tested here.", "the_layer_alone_in_rev-vdW-DF2": {"copies_by_their_bonds": {"C to 1 Ru": 8, "C to 3 Ru": 1}}, "known_errors": ["Against 9 binding energies of H, O and small molecules on Ru, Rh and Ir, derived from measurements, the mean absolute error was 0.33 eV (29% of the mean size) in rev-vdW-DF2, 0.49 (43%) in r²SCAN+rVV10, 0.33 (29%) in optB88-vdW and 0.29 (25%) in RPBE. In rev-vdW-DF2, all of them were too strong. RPBE's error is mostly that of NH₃ and two alkanes, which it binds too weakly or not at all. In rev-vdW-DF2, 7 differences between them of over 0.2 eV (0.61 on average) were 25% off, and 100% had the right sign. So rev-vdW-DF2 missed our pass mark (0.2 eV and 25%, with differences under 50% off and 85% right in sign). Trends between faces are barely tested. No measured case had a halogen, a precursor or a large ligand, or was on Mo or a compound.", "In all 26 whole reactions that were checked against tabulated enthalpies (of metal halides, carbonyls and RuO₄), all four methods put the way from the gaseous precursor to the film too far uphill, by a mean 1.6 to 1.9 eV a molecule (47% to 57% of the mean size). Their spread doesn't show this error, and how it's shared among the steps is unknown.", "That check is of clean faces. Among spectators only two values were checked, water's binding among O on Ru and CO's barrier to burning among O on Rh (with 0.44 of a layer, against the measured 0.5), and the mean absolute error was 0.18 eV (20% of the mean size) in rev-vdW-DF2, 0.33 (37%) in r²SCAN+rVV10, 0.18 (21%) in optB88-vdW and 0.27 (30%) in RPBE. These are too few for a pass.", "A lower arrangement may exist. A fragment that is no step's reactant has seldom had such a start.", "Of 161 random states and tops on covered faces, a search twice as long from another seed found one lower by over 0.1 eV for 29 (18%), by 1.12 eV at most, and only a higher one for 25. It found one for 1 of the 2 that had none.", "In 14 random cases with no spin in the narrower cells, VASP's r²SCAN+rVV10 gave the saddles' heights over their two ends within 0.008 eV of this program's on average (1.0% of their mean size), and 0.04 eV at worst."], "search": "The learned potential PET-MAD relaxed 73 starts, and then 32 changes to the lowest. Some were set aside, as it broke up (15 starts). Another learned potential relaxed the lowest again. DFT relaxed 4 of the proposed structures.", "reaction": "Ru(solid) + 9 HF(g) + 3 PH3(g) → RuH2(PF3)3* + 8 H2(g)", "its_energy_eV": {"covered": {"rev-vdW-DF2": -8.15, "r²SCAN+rVV10": -9.45, "optB88-vdW": -8.53, "RPBE": -4.29, "range": "5.16 eV, 68% of their mean size (1.30 eV without RPBE)", "signs": "agree"}, "clean": {"rev-vdW-DF2": -8.42, "r²SCAN+rVV10": -9.72, "optB88-vdW": -8.81, "RPBE": -5.47}}, "rise_from_the_clean_face_eV": {"rev-vdW-DF2": 0.27, "r²SCAN+rVV10": 0.27, "optB88-vdW": 0.28, "RPBE": 1.18, "range": "0.91 eV, 182% of their mean size (0.01 eV without RPBE)", "signs": "agree"}, "in_rev-vdW-DF2": {"bonded": "Ru to 3 Ru; H to 1 Ru; H to 2 Ru", "bonded_on_the_clean_face": "Ru to 3 Ru; H to 2 Ru (×2)", "bonds_to_the_slab_Å": {"Ru1–Ru(s)": [2.78, 2.8, 2.84], "H14–Ru(s)": [1.92], "H15–Ru(s)": [1.94, 2.0]}, "own_bonds_Å": {"Ru1–P3": 2.22, "F2–P3": 1.57, "P3–F4": 1.57, "P3–F5": 1.57, "Ru1–P7": 2.21, "F6–P7": 1.57, "P7–F8": 1.58, "P7–F9": 1.57, "Ru1–P11": 2.21, "F10–P11": 1.57, "P11–F12": 1.57, "P11–F13": 1.58, "Ru1–H14": 1.9, "Ru1–H15": 1.92}, "bader_charge_e": -0.3, "bader_charges_e": {"Ru1": 0.05, "F2": -0.8, "P3": 2.44, "F4": -0.78, "F5": -0.79, "F6": -0.78, "P7": 2.42, "F8": -0.8, "F9": -0.79, "F10": -0.8, "P11": 2.41, "F12": -0.78, "F13": -0.81}, "work_function_eV": {"the_layer_alone": 6.2, "with_it": 6.06}, "wavenumbers_cm-1": "33 34 38 41 44 45 59 66 71 72 77 121 179 189 194 198 202 211 281 282 306 339 341 351 366 371 375 485 486 498 517 628 803 805 822 824 831 846 856 861 875 895 924 971 1007", "to_the_nearest_spectators_Å": ["F9–O(l) 2.76", "F10–O(l) 2.84", "F5–O(l) 2.93"], "structure_Å": "Ru1 0.00 0.00 2.21; F2 3.12 -0.16 3.22; P3 1.66 -0.65 3.54; F4 1.62 -0.28 5.06; F5 1.94 -2.18 3.67; F6 -1.20 -1.37 4.90; P7 -1.52 -1.10 3.39; F8 -1.93 -2.57 3.00; F9 -2.95 -0.47 3.58; F10 0.80 2.95 3.38; P11 -0.35 1.88 3.31; F12 -0.62 1.75 4.86; F13 -1.55 2.85 2.99; H14 0.17 -1.55 1.12; H15 1.35 0.79 1.11; Ru(s) -1.32 -0.80 -0.09; Ru(s) 1.45 -0.81 -0.09; Ru(s) 0.06 1.58 -0.09; O(l) -5.45 0.00 2.51; O(l) 2.84 4.73 2.52; O(l) 2.79 -4.74 2.52"}, "doubts": ["Some of these results are doubtful; see the notes after them."], "notes_on_the_results": {"doubts": ["In rev-vdW-DF2 1 of 4 starts of RuH2(PF3)3* on the clean face didn't stay as they were. The lowest of those became RuH(PF2)(PF3)2* + F* + H*, 0.30 eV below the given state, which may be short-lived."]}, "run_times": ["a search for a fragment's layers with the learned potential PET-MAD (162 atoms): 6,387 s on 16 vCPUs (Intel Xeon).", "anneals by molecular dynamics, and relaxations with a learned potential, and not DFT (118 atoms): 121 s on one shared H100.", "relaxations with a learned potential, and not DFT, 2 runs (118 to 133 atoms): 3 to 4 s each on one shared H100.", "rev-vdW-DF2 relaxation of a slab in our DFT code, 8 runs (118 to 133 atoms): 277 to 931 s each on 16 vCPUs (AMD EPYC, Intel Xeon).", "rev-vdW-DF2 single point on a slab in our DFT code, with a search for lower electronic states, 3 runs (118 to 133 atoms): 60 to 1,641 s each on 16 vCPUs (AMD EPYC, Intel Xeon).", "a search for a fragment's poses with the learned potential PET-MAD (115 atoms): 1,522 s on 16 vCPUs (AMD EPYC).", "a search for a fragment's poses among spectators with the learned potential PET-MAD (133 atoms): 803 s on 16 vCPUs (AMD EPYC).", "r²SCAN+rVV10 single point on a slab in our DFT code, with a search for lower electronic states, 2 runs (118 to 133 atoms): 386 to 708 s each on 16 vCPUs (AMD EPYC, Intel Xeon).", "optB88-vdW single point on a slab in our DFT code, with a search for lower electronic states, 2 runs (118 to 133 atoms): 173 to 374 s each on 16 vCPUs (Intel Xeon).", "RPBE single point on a slab in our DFT code, with a search for lower electronic states, 2 runs (118 to 133 atoms): 125 to 132 s each on 16 vCPUs (AMD EPYC).", "rev-vdW-DF2 force constants of an adsorbate by finite differences in our DFT code, 3 runs (133 atoms): 1,366 to 3,573 s each on 16 vCPUs (AMD EPYC, Intel Xeon)."]}